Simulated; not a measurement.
{"formula": "Na2CaPuCl8", "space_group": "P2/m", "property": "orbital make-up of the electronic states", "method": {"name": "r²SCAN+U (U = 1 eV on Pu), with Löwdin's projections of the states", "program": "dft", "known_error": "We haven't tested it with a U on an f shell, and without a U another choice of orbitals often changes a share by 10 to 60% of itself, and typically moves a centre by 0.1 eV, or by 0.3 for an early metal's d and 0.7 for a metal's p."}, "notes": ["The DFT code projects the states on free atoms' orbitals, made orthogonal by Löwdin's method, and our own script averages over energy, so counts and shares are approximate.", "A shell's centre is the mean energy of the middle 80% of its filled states, over all its element's atoms, and its marks are the means around their 10% and 90% points. Its count includes its share of the bonds, so a formally empty shell has one too.", "Energies are from the valence-band top, and states are counted down to −12 eV, or −17 for Pu 6d and Cl 3p. A shell may have gaps between its marks, so its centre is a mean and needn't be a level. Weight in a distant band can pull a mark far out, and the centre too.", "The U lowers the filled states of the shell that it acts on and raises the empty ones, so these figures depend on its size.", "In reality the 5f states of Pu are much changed by spin–orbit coupling and by correlation, which are left out, so their figures are only a rough guide.", "The shares of the highest filled and the lowest empty state are means over any states that are degenerate with them. Those within 0.3 eV can differ, since a flatter band nearby can outweigh that state.", "The rest of the states lies in shells that aren't named, such as most elements' outer s, or in no orbital, as between the atoms. Most metals' empty p shells aren't projected on, so their neighbours' counts and shares take in part of that weight.", "The empty d shell of Ca is projected on for the shares, and not for the counts.", "The d shells of Ca and Pu are wide enough to take in part of the neighbours' states, so their weight in the filled states can be too high.", "The remaining notes are on the crystal's structure and ground state.", "r²SCAN+U can choose the wrong magnetic order, or give one to a crystal that really has none."], "caution": "The crystal's structure or ground state is in some doubt; see the notes after the results.", "values": {"filled_shells": {"Pu 6d": {"electrons_per_atom": 2.2, "centre_eV": null, "lower_mark_eV": null, "upper_mark_eV": -2.1}, "Pu 5f": {"electrons_per_atom": 4.8, "centre_eV": -2.07, "lower_mark_eV": -2.7, "upper_mark_eV": -0.9}, "Cl 3p": {"electrons_per_atom": 5.5, "centre_eV": -1.55, "lower_mark_eV": -2.9, "upper_mark_eV": -0.3}}, "shares_within_0.3_eV_of_the_valence_band_top_percent": {"Cl 3p": 97, "Ca 3d": 1, "Pu 5f": 1, "the rest": 1}, "shares_within_0.3_eV_of_the_conduction_band_bottom_percent": {"Pu 5f": 85, "Cl 3p": 13, "the rest": 2}, "shares_of_the_highest_filled_state_percent": {"Cl 3p": 98, "Pu 5f": 1, "the rest": 1}, "shares_of_the_lowest_empty_state_percent": {"Pu 5f": 93, "Cl 3p": 6, "the rest": 1}, "other_spins_edge_below_the_valence_band_top_eV": 0.01, "other_spins_edge_above_the_conduction_band_bottom_eV": 1.06, "top_and_bottom_have_opposite_spins": false}, "structure": {"cell": {"a": 6.252, "b": 8.347, "c": 6.52, "beta": 92.55}, "sites": [["Na", "2i", 0, 0.236, 0], ["Ca", "1g", 0.5, 0, 0.5], ["Pu", "1h", 0.5, 0.5, 0.5], ["Cl", "2m", 0.2294, 0, 0.1809], ["Cl", "2n", 0.2368, 0.5, 0.1807], ["Cl", "4o", 0.2815, 0.266, 0.6594]], "relaxed_in": "r²SCAN+U (U = 1 eV on Pu)", "starting_structure": "a calculated one from the Alexandria database"}, "ground_state": {"method": "r²SCAN+U", "program": "dft", "energy_above_hull_meV_per_atom": 34, "magnetic_order": "ferromagnetic", "kind_of_order_is_decided_in_this_method": false}, "notes_on_the_results": {"notes": ["Part of Pu 6d lies far down, among the s bands, which pull its lower mark down to −14.2 eV, and can pull its centre too, which comes out at −5.19 eV, so neither is given as a value.", "The remaining notes are on the crystal's structure and ground state.", "The ground state's moments on plutonium are the spins alone, without the orbital moments that spin–orbit coupling brings. The real moments on plutonium, and their order, may be quite different, or they may vanish.", "The magnetic order is undecided, since the lowest states are too close to rank with confidence.", "An order of the f orbitals strains the crystal by up to 0.8% and shifts atoms by up to 0.04 Å, which is averaged out in the structure that is given.", "The electrons with a U may settle in several states, and this is the lowest that a search found in this cell."]}, "run_times": {"this_property": ["r²SCAN+U single point with density of states, 2 runs (12 atoms, 48 k-points, 567-point k-mesh for the density of states, spin-polarised): 2.0 to 3.7 min each on 16 vCPUs (Intel Xeon).", "Of these, the runs added for the analysis of the shells (methods run: r²SCAN+U) used 31 vCPU-minutes.", "Of these, the runs added for the analysis of the band edges (methods run: r²SCAN+U) used 59 vCPU-minutes.", "A calculation may also rest on runs that weren't added for it."]}}